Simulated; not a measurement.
{"formula": "GaAlN2", "space_group": "P3m1", "property": "point defect", "of": {"defect": "Ga on Al's site"}, "method": {"name": "DD-RSH-CAM supercell at one k-point, with the atoms held where r²SCAN left them after a search in PBEsol, and corrected for its size", "program": "VASP 6.6.1, with our DFT code for the band gap and the permittivities, and pydefect 0.10.1 for the correction", "known_error": "This sort of defect wasn't checked systematically, but donors' levels deeper than 0.1 eV were 0.4 eV from measured ones on average, and anion vacancies' 0.2 eV."}, "notes": ["Charges from +2 to −2 were calculated, in a supercell of 64 atoms whose images lie 9.8 Å apart. There, at one mean-value k-point, away from Γ, VASP relaxed 13 defect structures with PBEsol, and then, with r²SCAN, the best at each charge that the defect held. A relaxation stops, often at its first step in the second functional, once it is predicted to gain under 4 meV more in the first or 8 meV in the second, and that gain is counted. One that runs out of steps may have up to 50 meV left. The size correction (after Kumagai and Oba) uses a static permittivity of 8.6 to 9.7 by axis.", "An electron that might trap itself beside it wasn't sought. Only the nearest neighbours are listed, so longer bonds may be left out.", "The remaining notes are on the crystal's structure and ground state.", "The gap in r²SCAN is typically 20 to 30% too narrow, by our tests."], "structure": {"cell": {"a": 3.143, "c": 5.093}, "sites": [["Ga", "1a", 0, 0, 0], ["Al", "1b", "1/3", "2/3", 0.498], ["N", "1a", 0, 0, 0.3851], ["N", "1b", "1/3", "2/3", 0.8698]], "relaxed_in": "r²SCAN", "starting_structure": "a calculated one from the Materials Project"}, "values": {"host_band_gap_eV": 4.87, "stable_charges": [0], "transition_levels": []}, "ground_state": {"method": "r²SCAN", "program": "our DFT code", "energy_above_hull_meV_per_atom": 8, "magnetic_order": "none"}, "notes_on_the_results": {"notes": ["VASP then ran DD-RSH-CAM on one of the defect's structures and on the perfect cell, with the atoms held. Those are the states that were stable in r²SCAN or might become so, and the hybrid hasn't tested any other charge. The valence-band top is the perfect cell's highest level, moved by r²SCAN's step from its k-point to the true top, and the gap of 4.9 eV is DD-RSH-CAM's by our DFT code. DD-RSH-CAM's share of exact exchange falls from 100% at short range to 21% at long range, which is the inverse of the crystal's electronic permittivity, and is half way between at 0.3 Å.", "The defect is neutral at every Fermi level, with no level found in the gap. No positive state was found to be stable in the gap. No negative state was found to be stable in the gap.", "Counting from the valence-band top, the study from r²SCAN's energies, in HSE06's gap of 4.2 eV, has no level in the gap.", "At a charge of 0, it has 4 N at 1.96 Å, where Al had 4 N at 1.90 Å."]}, "run_times": {"this_property": ["Our DFT code, r²SCAN DFPT permittivity and Born charges with their ground state (4 atoms, 243 k-points, further k-points of its own for the field's response): 9 s on 4 vCPUs (Intel Xeon 6975P-C).", "Our DFT code, RPA@r²SCAN dielectric matrix at one q-point with its ground state (4 atoms, 18 k-points, 391 empty bands, 150 eV screening cutoff): 3 s on 4 vCPUs (AMD EPYC).", "Our DFT code, DD-RSH-CAM single point (4 atoms, 144 k-points): 6 s on 16 vCPUs (Intel Xeon).", "Our DFT code, r²SCAN single point (4 atoms, 243 k-points): 3 s on 4 vCPUs (AMD EPYC 9R45).", "Our DFT code, HSE06 single point (4 atoms, 144 k-points): 5 s on 16 vCPUs (AMD EPYC).", "Our DFT code, r²SCAN single point with band energies (4 atoms, 450 k-points, bands at 4 k-points): 4 s on 4 vCPUs (AMD EPYC).", "Our DFT code, r²SCAN DFPT Γ-point phonons, permittivity and Born charges with their ground state (4 atoms, 243 k-points, further k-points of its own for the field's response): 25 s on 4 vCPUs (Intel Xeon Platinum 8259CL).", "pydefect, finite-size charge corrections, 12 runs: 2 to 3 s each on 4 vCPUs, summing to 27 s.", "Its runs, timed or not, include those on the perfect crystal, and the semilocal search for the defect's structures."]}}